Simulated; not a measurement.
{"property": "XPS core-level shifts at a defect", "host": "zinc-blende GaAs", "formula": "GaAs", "space_group": "F-43m", "defect": "P on a site of Ga", "symbol": "P_Ga(+2)", "charge": 2, "series": ["Core-level shifts of P in zinc-blende GaAs", "Core-level shifts of the host's atoms around a guest on a site of Ga in zinc-blende GaAs"], "method": "Every value is calculated by DFT, and not measured, in the plane-wave PAW program VASP 6.6.1. The cell has 216 sites, on a lattice from r²SCAN in our DFT code, with one mean-value k-point, a cutoff of 410 eV, a finer grid for the density than usual and the PAW files As_GW, Ga_GW and P_GW. The Ga that gets a hole has Ga_d_GW instead, whose d shell is in the valence, both with the hole and without, but not in the relaxation or the table of atoms. The start is the lowest state of this charge in an earlier search of many sites, shapes and spins, in r²SCAN and HSE06. Its relaxation is in the meta-GGA r²SCAN, as a closed shell. That state's bonds, charges and core levels are used to choose at most three atoms, within 5.5 Å of the defect. On that structure, r²SCAN, the screened hybrid HSE06 and the GGA PBEsol give each one's binding energy as the difference of two total energies (ΔSCF), without and with a whole core hole. Its electron leaves the cell, the valence electrons relax, and the atoms and the other core electrons are held. The hole has no spin, and there is no spin–orbit coupling. Such an energy holds a constant of the PAW file, so only its shift is given, from a reference in the same supercell. Our own code aligns each cell with the perfect one by its far atoms' core levels, and takes out the potential of a charged defect's images, as Kumagai and Oba's point charges (Phys. Rev. B 89, 195205) in the crystal's calculated static permittivity. Bader charges are from critic2, with the smooth valence density summed in the whole density's basins, so they can differ from all-electron ones. The warm-ups start from neutral atoms' density, which in a charged cell draws a harmless warning from VASP's mixer (BRMIX).", "definitions": "A positive shift is to a higher binding energy. It's that between two peaks of one sample, with one Fermi level, in the limit of few defects. A defect that moves the Fermi level also moves all the peaks together, which isn't counted. A charged defect's own potential is counted, with no screening by free carriers or by a nearby defect of the other sign. The initial-state part is from the Kohn–Sham core level in the ground state, and the screening part is the rest, which is negative where the electrons screen the hole better than at the reference. The final state is the one that an SCF with a closed shell reached, and there are no satellites, widths or intensities. Few atoms lie beside a dilute defect, so a shift doesn't show that its peak could be seen. A small v is a vacancy.", "lab_check": "This method missed its lab check, whose mark was a mean miss of 25%. On 36 shifts of a host's atom with one or two known bonds changed, r²SCAN's mean miss was 0.63 eV, or 56% of the measured shifts' mean size (59% in HSE06 and 52% in PBEsol). Of the 34 that were measured at 0.3 eV or more, it gave 33 the right sign and 1 almost no shift, but it gave the smaller shift of Si–H in silicon the wrong sign. All are lines of O, C, Si, Ge or As, so no metal's line was checked, and none was measured at a lone defect in a bulk crystal. They are of the same bond at a surface, at an interface or in a film, where its strain, screening and charge differ. Our shift was too large in 13 of the 14 where our defect was charged (mostly O–H), and too small in 15 of the 22 where it was neutral. On 6 shifts between two forms of a guest, mostly in heavily doped or implanted samples, r²SCAN's mean miss was 2.55 eV (89%), with every sign right. Most of that miss is from two shifts in SiO₂ between forms of opposite charge, which it made about 2.5 times too large.", "known_error": "In our tests in r²SCAN, a cell about twice as large moved 35 shifts at 16 charged defects by a mean 0.02 eV (1.5% of their mean size) and at most 0.08, and 12 shifts at 6 neutral ones by a mean 0.04 eV (6%) and at most 0.15, at a deep defect in silicon. A cutoff of 600 eV with harder PAW files for the light elements moved 20 shifts by a mean 0.01 eV (0.7%). Like atoms' core levels in the perfect cells differ by up to 0.04 eV, and mostly by under 0.01, so a shift of under 0.1 eV means little. Searching 47 defects again, with three times the random moves, found a state that was over 0.1 eV lower at 5 of their 154 stable charges (3%), all in oxides.", "notes": ["Of the reference P_Ga(0): In the search for starts, the same atoms had a lower state as another defect, so this one is metastable.", "With one k-point, atoms that should be alike beside a deep defect in silicon can differ in their places and shifts, and the most shifted of them is the one given. This host's narrow gap probably gives it the same error.", "In our tests on a few gas molecules, the frozen core of this PAW file for P made P 2p shifts about 8% larger than all-electron ΔSCF's in PySCF.", "This PAW file for As freezes the shallow 3d shell that holds the hole, which can put its shifts off, above all beside O or F. "], "lines": [{"line": "P 2p", "atom": "P1", "which": "the defect's own P", "neighbours_in_r²SCAN": "4 As at 2.38 Å", "Bader_charge_in_r²SCAN_e": -0.13, "against": "the line of P_Ga(0) in the same crystal", "note": "With the hole the lowest empty level lies only 0.13 eV in r²SCAN above the highest filled one, at this k-point, and the far atoms feel only part of the charge that they do of a hole in the perfect crystal (66% in r²SCAN). So some charge may have fallen towards that hole, or another final state may lie close by, and this shift is less sure.", "shift_eV": {"r²SCAN": 1.83, "HSE06": 1.87}, "no_value": {"PBEsol": "With the core hole, the far atoms feel about half of the usual charge or less, by a rough test of ours. So unless a filled defect level is only polarised, the valence band may have given the defect much of an electron, leaving a hole spread over the cell, whose energy this cell can't give."}, "agreement_between_methods": "The two methods agree on the sign. They span 0.04 eV, or 2% of their mean size.", "parts_in_r²SCAN_eV": {"initial_state": 1.9, "screening": -0.07}, "alignment_and_images_included_in_r²SCAN_eV": 0.34, "reference_sites_in_r²SCAN": [{"neighbours": "3 As at 2.35 to 2.36 Å", "Bader_charge_e": -0.14}]}, {"line": "As 3d", "atom": "As3", "which": "the As whose bonds the defect changes most, or one of several such, which is on or near a site of its own, 2.4 Å from the nearest part of the defect", "neighbours_in_r²SCAN": "1 P at 2.38 Å and 3 Ga at 2.53 Å", "Bader_charge_in_r²SCAN_e": -0.37, "against": "the line of As in the perfect crystal", "note": "With the hole the lowest empty level lies only 0.15 eV in PBEsol above the highest filled one, at this k-point, and the far atoms feel only part of the charge that they do of a hole in the perfect crystal (63% in PBEsol). So some charge may have fallen towards that hole, or another final state may lie close by, and this shift is less sure.", "shift_eV": {"r²SCAN": 1.15, "HSE06": 1.21, "PBEsol": 1.03}, "agreement_between_methods": "The three methods agree on the sign. They span 0.18 eV, or 16% of their mean size.", "parts_in_r²SCAN_eV": {"initial_state": 1.25, "screening": -0.1}, "alignment_and_images_included_in_r²SCAN_eV": 0.33, "reference_sites_in_r²SCAN": [{"neighbours": "4 Ga at 2.45 Å", "Bader_charge_e": -0.67}]}, {"line": "Ga 2p", "atom": "Ga6", "which": "of the Ga at and around the defect, the one with the largest initial-state shift, which is on or near a site of its own, 4.0 Å from the nearest part of the defect", "neighbours_in_r²SCAN": "4 As at 2.43 to 2.53 Å", "Bader_charge_in_r²SCAN_e": 0.66, "against": "the line of Ga in the perfect crystal", "shift_eV": {"r²SCAN": 0.52, "HSE06": 0.54, "PBEsol": 0.49}, "agreement_between_methods": "The three methods agree on the sign. They span 0.05 eV, or 10% of their mean size.", "parts_in_r²SCAN_eV": {"initial_state": 0.54, "screening": -0.02}, "alignment_and_images_included_in_r²SCAN_eV": 0.32, "reference_sites_in_r²SCAN": [{"neighbours": "4 As at 2.45 Å", "Bader_charge_e": 0.67}]}], "structure_in_r²SCAN": {"shape": "One P lies on a 4-fold site of Ga, with 4 As at 2.38 Å.", "largest_force_eV_per_Å": 0.03, "triplet_above_the_closed_shell_at_this_structure_and_k_point_eV": 0.98, "nearest_and_most_shifted_atoms": {"columns": "atom, x, y and z (Å from the defect's middle), Bader charge (e), and initial-state shift (eV; As 3d, Ga 2p and P 2p) from its own site in the perfect crystal, or for one of the defect's own atoms from its reference. The initial-state shifts of Ga are rough here, with the d shell frozen, which has moved them by up to 0.6 eV, or more than their size", "rows": ["P1 0.000 0.000 0.000 -0.13 +1.90", "As2 -1.376 1.376 -1.376 -0.38 +1.24", "As3 1.378 1.372 1.379 -0.37 +1.25", "As4 1.379 -1.379 -1.372 -0.37 +1.25", "As5 -1.372 -1.378 1.379 -0.37 +1.25", "Ga6 0.063 2.844 -2.843 +0.66 +0.56", "Ga7 -2.844 -0.063 -2.843 +0.66 +0.56", "Ga8 -2.843 2.844 0.064 +0.66 +0.56", "Ga9 2.846 0.061 -2.842 +0.66 +0.56", "Ga10 -0.061 -2.846 -2.842 +0.66 +0.56", "Ga11 2.846 2.842 -0.060 +0.66 +0.56", "Ga12 -2.842 -2.846 -0.060 +0.66 +0.56", "Ga13 -0.061 2.842 2.846 +0.66 +0.56", "Ga14 -2.842 0.061 2.846 +0.66 +0.56", "Ga15 2.847 -2.847 0.067 +0.66 +0.56", "Ga16 0.066 -2.847 2.848 +0.66 +0.56", "Ga17 2.847 -0.066 2.848 +0.66 +0.56"]}, "references": {"P_Ga(0)": "One P lies between the sites, with 3 As at 2.35 to 2.36 Å. A 4-fold site of Ga is empty, 1.33 Å from the P."}, "primitive_cell_Å": ["2.8340 -2.8341 0.0000", "-2.8340 0.0000 -2.8340", "2.8340 2.8341 0.0000"], "supercell_matrix": [[3, 6, 3], [3, 0, 3], [3, 0, -3]], "nearest_image_Å": 17}, "run_times": ["r²SCAN relaxation in VASP, with core levels and a triplet's single point, 2 runs (216 atoms): 1,464 to 1,664 s each on 16 vCPUs (AMD EPYC).", "r²SCAN relaxation of the perfect cell in VASP, with core levels (216 atoms): 655 s on 16 vCPUs (AMD EPYC).", "r²SCAN single point in VASP, and its Bader charges in critic2, 3 runs (216 atoms): 670 to 976 s each on 16 vCPUs (AMD EPYC).", "r²SCAN single points without a core hole and with each, in VASP, from a semilocal warm-up, 5 runs (216 atoms): 713 to 1,762 s each on 16 vCPUs (AMD EPYC).", "HSE06 single point without a core hole, in VASP, from a semilocal warm-up, 5 runs (216 atoms): 1,531 to 2,691 s each on 16 vCPUs (AMD EPYC).", "HSE06 single point with a core hole, in VASP, from a semilocal warm-up, 6 runs (216 atoms): 1,613 to 3,629 s each on 16 vCPUs (AMD EPYC, Intel Xeon).", "PBEsol single points without a core hole and with each, in VASP, from a semilocal warm-up, 5 runs (216 atoms): 404 to 1,262 s each on 16 vCPUs (AMD EPYC, Intel Xeon).", "PBEsol single point without a core hole, in VASP, from a semilocal warm-up (216 atoms): 140 s on 16 vCPUs (Intel Xeon)."]}